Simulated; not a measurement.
{"formula": "La4CoNi2", "space_group": "C2/m", "property": "orbital make-up of the electronic states", "method": {"name": "r²SCAN, with Löwdin's projections of the states", "program": "our DFT code", "known_error": "In our tests on 61 crystals, our DFT code and VASP agreed within 0.05 eV on a centre and 1 point on a share nine times in ten, but another choice of orbitals often changes a share by 10 to 60% of itself, and typically moves a centre by 0.1 eV, or by 0.3 for an early metal's d and 0.7 for a metal's p."}, "notes": ["Our DFT code projects the states on free atoms' orbitals, made orthogonal by Löwdin's method, and our own script averages over energy, so counts and shares are approximate.", "A shell's centre is the mean energy of the middle 80% of its filled states, over all its element's atoms, and its marks are the means around their 10% and 90% points. Its count includes its share of the bonds, so a formally empty shell has one too.", "Energies are from the Fermi level, and states are counted down to −12 eV, or −17 for La 5d. A shell may have gaps between its marks, so its centre is a mean and needn't be a level. Weight in a distant band can pull a mark far out, and the centre too.", "Densities of states are of both spins, and are converged to about 5%, except beside narrow peaks and in dips. Those at the Fermi level are averaged over about 0.1 eV, so beside a steep edge they take in its tail.", "The rest of the states lies in shells that aren't named, such as most elements' outer s, or in no orbital, as between the atoms. Most metals' empty p shells aren't projected on, so their neighbours' counts and shares take in part of that weight.", "The d shell of La is wide enough to take in part of the neighbours' states, so its weight in the filled states and at the Fermi level can be too high.", "The f shell of La is empty in the free atom, so its count is mixed in from other states, and its weight in the filled states and at the Fermi level depends much on the projection.", "The remaining notes are on the crystal's structure and ground state.", "r²SCAN puts the magnetic metals Cr, Fe and Co too low in energy beside many of their compounds, so one that has been made can seem unstable, most of all where that element is among its competing phases."], "caution": "The crystal's structure or ground state is in some doubt; see the notes after the results.", "values": {"filled_shells": {"La 5d": {"electrons_per_atom": 2.3, "centre_eV": -1.72, "lower_mark_eV": -3.1, "upper_mark_eV": -0.3}, "La 4f": {"electrons_per_atom": 0.2, "centre_eV": -1.51, "lower_mark_eV": -2.6, "upper_mark_eV": -0.3}, "Co 3d": {"electrons_per_atom": 8.0, "centre_eV": -1.44, "lower_mark_eV": -2.5, "upper_mark_eV": -0.6}, "Ni 3d": {"electrons_per_atom": 8.8, "centre_eV": -2.1, "lower_mark_eV": -2.6, "upper_mark_eV": -1.3}}, "states_at_the_fermi_level_per_eV_per_atom": 0.68, "mean_states_per_eV_per_atom_in_ranges_from_the_fermi_level": {"−1.5 to 0 eV": 1.2, "−0.3 to 0 eV": 0.78, "0 to 0.3 eV": 0.74, "0 to 1.5 eV": 1.16}, "shares_at_the_fermi_level_percent": {"La 5d": 58, "Co 3d": 10, "Ni 3d": 8, "La 4f": 6, "the rest": 17}, "states_at_the_fermi_level_per_eV_per_atom_of_its_element": {"La 5d": 0.69, "La 4f": 0.071, "Co 3d": 0.49, "Ni 3d": 0.19}}, "structure": {"cell": {"a": 13.931, "b": 4.245, "c": 7.154, "beta": 120.71}, "sites": [["La", "4i", 0.1514, 0, 0.7792], ["La", "4i", 0.404, 0, 0.7139], ["Co", "2a", 0, 0, 0], ["Ni", "4i", 0.2073, 0, 0.2123]], "relaxed_in": "r²SCAN", "starting_structure": "a calculated one from the Alexandria database"}, "ground_state": {"method": "r²SCAN", "program": "our DFT code", "energy_above_hull_meV_per_atom": 83, "magnetic_order": "antiferromagnetic", "kind_of_order_is_decided_in_this_method": false}, "notes_on_the_results": {"notes": ["Within 1.5 eV of the Fermi level the density of states, per eV and atom and averaged over about 0.1 eV, is highest (1.71) at −1.20 eV. It stays above half of that from −2.98 to −0.18 eV, which reaches beyond those 1.5 eV. Within 1.5 eV of the Fermi level it is lowest (0.67) at −0.05 eV.", "The remaining notes are on the crystal's structure and ground state.", "The magnetic order is undecided, since the lowest states are too close to rank with confidence. Only some starts reach its moments, and DFT often gives such a metal moments that the real one lacks, so this one's may not be real."]}, "run_times": {"this_property": ["Our DFT code, r²SCAN single point with density of states (28 atoms, 75 k-points, 480-point k-mesh for the density of states, spin-polarised): 13 min on 16 vCPUs (AMD EPYC)."]}}